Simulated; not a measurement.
{"formula": "MgZrPdAg", "space_group": "F-43m", "property": "relaxed structure and formation energy", "method": {"name": "r²SCAN", "program": "dft", "known_error": "On alloys and other crystals with few anions or none in our tests, it missed measured formation enthalpies by 0.05 eV per atom and volumes by 1.5% on average. Its competing phases and elements may have used any of our builds. Put on one zero, their energies agreed within 0.13 meV per atom in nine of ten, but about one magnetic run in fifty ended in another state."}, "notes": ["A learned potential took the relaxation's first steps, and DFT finished it. No distortion of lower symmetry was looked for, except any that an order of spins or orbitals brings, so the crystal may be unstable against one.", "The hull is built from a list of measured and predicted phases of these elements, in the same method. Most of those were relaxed by a learned potential and then loosely by DFT, which in a few left the potential's cell as it was.", "In our tests the cohesive energies of 22 transition metals missed by 0.4 eV per atom on average, and a compound carries its elements' errors in proportion.", "The states at the Fermi level are averaged over about 0.1 eV.", "Our list of phases has no other structure of this formula, so none was compared."], "structure": {"cell": {"a": 6.619}, "sites": [["Mg", "4a", 0, 0, 0], ["Zr", "4b", 0.5, 0.5, 0.5], ["Pd", "4c", 0.25, 0.25, 0.25], ["Ag", "4d", 0.75, 0.75, 0.75]], "relaxed_in": "r²SCAN", "before_relaxation": {"source": "a calculated one from the Alexandria database", "space_group": "F-43m", "cell": {"a": 6.664}, "sites": [["Mg", "4a", 0, 0, 0], ["Zr", "4b", 0.5, 0.5, 0.5], ["Pd", "4c", 0.25, 0.25, 0.25], ["Ag", "4d", 0.75, 0.75, 0.75]]}}, "values": {"formation_energy_eV_per_atom": -0.394, "energy_above_hull_meV_per_atom": 51, "cohesive_energy_eV_per_atom": 3.99, "band_gap_eV": 0.0, "states_at_fermi_level_per_eV_per_atom": 0.73, "unenhanced_sommerfeld_coefficient_mJ_per_K2_per_mol_of_atoms": 1.72, "density_g_per_cm3": 7.56, "volume_Å3_per_atom": 18.12, "magnetic_order": "none", "dimensions_of_bonding": 3, "is_polar": false, "nearest_neighbours_Å": {"Mg–Ag": 2.87, "Mg–Pd": 2.87, "Zr–Pd": 2.87}, "neighbours": {"Mg": "4 Ag at 2.87 Å, 4 Pd at 2.87 Å and 6 Zr at 3.31 Å", "Zr": "4 Pd at 2.87 Å, 4 Ag at 2.87 Å and 6 Mg at 3.31 Å", "Pd": "4 Mg at 2.87 Å, 4 Zr at 2.87 Å and 6 Ag at 3.31 Å", "Ag": "4 Mg at 2.87 Å, 4 Zr at 2.87 Å and 6 Pd at 3.31 Å"}, "lowest_mixture_of_other_formulas": [{"formula": "MgAg", "space_group": "Pm-3m", "share_of_atoms": 0.5, "formation_energy_eV_per_atom": -0.211, "structure_is_from": "the Materials Project"}, {"formula": "ZrPd", "space_group": "Cmcm", "share_of_atoms": 0.5, "formation_energy_eV_per_atom": -0.68, "structure_is_from": "the Materials Project"}], "energy_above_that_mixture_meV_per_atom": 51}, "notes_on_the_results": {"notes": ["The formation energy is relative to hcp Mg, ω-Zr (lower in r²SCAN than its usual form), fcc Pd (ferromagnetic in r²SCAN, unlike the real metal; the moments lower that metal by about 10 meV per Pd atom) and fcc Ag.", "No lower state came from starting with parallel or opposed spins."]}, "run_times": {"relaxation_and_ground_state": ["The learned potential PET-MAD, first guess at the structure, which DFT may not use (4 atoms): 13 s on 4 vCPUs (AMD EPYC).", "r²SCAN single point, 8 runs: from 3 s (4 atoms, 432 k-points, light settings) to 13 s (8 atoms, 256 k-points, spin-polarised, light settings) on 4 vCPUs, summing to 58 s.", "r²SCAN relaxation, 2 runs (4 atoms): 6 s (8×8×8 k-mesh, 4 steps) and 8 s (14×14×14 k-mesh, 3 steps) on 4 vCPUs (AMD EPYC).", "r²SCAN single point with band energies (4 atoms, 9×9×9 k-mesh, bands at 108 k-points): 11 s on 4 vCPUs (AMD EPYC).", "Together these used 6.4 vCPU-minutes."]}}